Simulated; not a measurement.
{"formula": "EuWO4", "space_group": "I4_1/a", "property": "formation and cohesive energy", "units": {"formation energy": "eV per atom", "cohesive energy": "eV per atom"}, "notes": ["These energies are for 0 K, without zero-point motion, and without spin–orbit coupling unless their method names it.", "The starting structure is a calculated one from the Open Quantum Materials Database, with 12 atoms in the primitive cell.", "The ground states with a U are in PBE+U (U = 6.2 eV on W).", "Each ground state has the lowest of a few collinear magnetic orders, which needn't be the real crystal's.", "A method without structure_from relaxed the crystal itself. Its time sums all of its runs on this crystal, with any search of magnetic orders. A method with structure_from starts from that ground state, whose runs its time leaves out, and so does one with relaxed_again_from, which then relaxes the crystal by its own method. Runs on elements and free atoms, which many crystals share, are mostly left out too. Machines differ, so like runs' times can differ severalfold. K-points are counted before symmetry."], "caution": "Some of these results are doubtful; see the notes after them.", "calculated": {"the local density approximation": [{"method": "LDA", "program": "dft", "notes": ["Its PAW files were made for PBE, and in tests two programs' LDA formation energies typically differed by 0.01 eV per atom, and by 0.02 in oxides."], "values": {"formation energy": -2.952}, "magnetic_order": "antiferromagnetic", "vCPU_hours": 0.71, "longest_run": "LDA single point with band energies (12 atoms, 245 k-points, bands at 17 k-points, spin-polarised): 70 s on 4 vCPUs (Intel Xeon)"}], "GGAs": [{"method": "BLYP", "program": "dft", "values": {"formation energy": -2.826}, "magnetic_order": "ferromagnetic", "vCPU_hours": 0.66, "longest_run": "BLYP single point (24 atoms, 32 k-points, spin-polarised, light settings): 67 s on 4 vCPUs (Intel Xeon)"}, {"method": "PBE", "program": "dft", "values": {"formation energy": -2.648}, "magnetic_order": "ferromagnetic", "vCPU_hours": 0.92, "longest_run": "PBE single point (48 atoms, 108 k-points, spin-polarised): 64 s on 16 vCPUs (AMD EPYC)"}, {"method": "PBEsol", "program": "dft", "values": {"formation energy": -2.692}, "magnetic_order": "ferromagnetic", "vCPU_hours": 1.1, "longest_run": "PBEsol single point (48 atoms, 108 k-points, spin-polarised): 1.7 min on 16 vCPUs (AMD EPYC)"}, {"method": "revPBE", "program": "dft", "values": {"formation energy": -2.515}, "magnetic_order": "ferromagnetic", "vCPU_hours": 0.71, "longest_run": "revPBE single point (12 atoms, 256 k-points, spin-polarised): 59 s on 4 vCPUs (Intel Xeon)"}, {"method": "RPBE", "program": "dft", "values": {"formation energy": -2.515}, "magnetic_order": "ferromagnetic", "vCPU_hours": 0.69, "longest_run": "RPBE single point with band energies (12 atoms, 200 k-points, bands at 18 k-points, spin-polarised): 52 s on 4 vCPUs (Intel Xeon)"}], "GGAs with dispersion forces": [{"method": "PBE+D3", "program": "dft", "caution": "Some of these results are doubtful; see the notes after them.", "values": {"formation energy": -2.678}, "magnetic_order": "ferromagnetic", "vCPU_hours": 1.2, "longest_run": "PBE+D3 single point (48 atoms, 64 k-points, spin-polarised): 80 s on 16 vCPUs (AMD EPYC)"}, {"method": "revPBE+D3", "program": "dft", "caution": "Some of these results are doubtful; see the notes after them.", "values": {"formation energy": -2.577}, "magnetic_order": "ferromagnetic", "vCPU_hours": 0.58, "longest_run": "revPBE+D3 single point with band energies (12 atoms, 256 k-points, bands at 9 k-points, spin-polarised): 55 s on 4 vCPUs (Intel Xeon)"}], "meta-GGAs": [{"method": "r²SCAN", "program": "dft", "values": {"formation energy": -2.863, "cohesive energy": 6.45}, "magnetic_order": "ferromagnetic", "vCPU_hours": 1.0, "longest_run": "r²SCAN single point (48 atoms, 108 k-points, spin-polarised): 80 s on 16 vCPUs (AMD EPYC)"}, {"method": "r²SCAN+D3", "program": "dft", "caution": "Some of these results are doubtful; see the notes after them.", "values": {"formation energy": -2.88}, "magnetic_order": "ferromagnetic", "vCPU_hours": 2.2, "longest_run": "r²SCAN+D3 single point (48 atoms, 108 k-points, spin-polarised): 3.0 min on 16 vCPUs (AMD EPYC)"}, {"method": "r²SCAN+D4", "program": "dft", "values": {"formation energy": -2.901}, "magnetic_order": "ferromagnetic", "vCPU_hours": 2.3, "longest_run": "r²SCAN+D4 single point (48 atoms, 108 k-points, spin-polarised): 2.6 min on 16 vCPUs (AMD EPYC)"}, {"method": "r²SCAN+rVV10", "program": "dft", "values": {"formation energy": -2.903, "cohesive energy": 6.6}, "magnetic_order": "ferromagnetic", "vCPU_hours": 1.1, "longest_run": "r²SCAN+rVV10 single point (48 atoms, 108 k-points, spin-polarised): 57 s on 16 vCPUs (AMD EPYC)"}, {"method": "r²SCAN+rVV10, corrected for spin–orbit coupling", "program": "dft", "structure_from": "r²SCAN+rVV10", "spin_orbit_shift_from": {"formation energy": "r²SCAN+rVV10+SOC"}, "values": {"formation energy": -2.895}, "vCPU_hours": 0.56, "longest_run": "r²SCAN+rVV10+SOC single point with band energies (12 atoms, 75 k-points, with a search for the band edges over many further k-points): 88 s on 16 vCPUs (AMD EPYC)"}, {"method": "r²SCAN, corrected for spin–orbit coupling", "program": "dft", "structure_from": "r²SCAN", "spin_orbit_shift_from": {"formation energy": "r²SCAN+SOC"}, "values": {"formation energy": -2.855}, "vCPU_hours": 0.57, "longest_run": "r²SCAN+SOC single point with band energies (12 atoms, 75 k-points, with a search for the band edges over many further k-points): 95 s on 16 vCPUs (AMD EPYC)"}], "functionals with a Hubbard U": [{"method": "PBE+U", "program": "dft", "is_fitted_to_such_measurements": true, "notes": ["The reference energies of O₂, F₂, Cl₂ and each metal with a U, and most values of U, were fitted to measured formation enthalpies, which may have included this crystal's."], "values": {"formation energy": -2.767}, "magnetic_order": "ferromagnetic", "vCPU_hours": 7.5, "longest_run": "PBE+U relaxation (24 atoms, 300 k-points, spin-polarised, 9 steps): 8.4 min on 16 vCPUs (AMD EPYC)"}], "hybrid functionals": [{"method": "B3LYP", "program": "dft", "values": {"formation energy": -2.874}, "magnetic_order": "ferromagnetic, undecided", "vCPU_hours": 17, "longest_run": "B3LYP relaxation (24 atoms, 32 k-points, spin-polarised, 6 steps): 29 min on 16 vCPUs (AMD EPYC)", "notes_on_the_results": {"notes": ["Its formation energy is from distorted bcc Eu (space group Cmme, antiferromagnetic in the lowest state that our search found in B3LYP), bcc W (space group Im-3m) and O₂ molecules."]}}, {"method": "HSE06", "program": "dft", "values": {"formation energy": -2.655}, "magnetic_order": "ferromagnetic, undecided", "vCPU_hours": 5.0, "longest_run": "HSE06 single point (24 atoms, 32 k-points, spin-polarised): 7.7 min on 16 vCPUs (AMD EPYC)", "notes_on_the_results": {"notes": ["Its formation energy is from distorted bcc Eu (space group Cmme, antiferromagnetic in the lowest state that our search found in HSE06), bcc W (space group Im-3m) and O₂ molecules."]}}, {"method": "HSE06+D3", "program": "dft", "caution": "Some of these results are doubtful; see the notes after them.", "values": {"formation energy": -2.659}, "magnetic_order": "ferromagnetic, undecided", "vCPU_hours": 13, "longest_run": "HSE06+D3 relaxation (24 atoms, 32 k-points, spin-polarised, 5 steps): 21 min on 16 vCPUs (AMD EPYC)", "notes_on_the_results": {"notes": ["Its formation energy is from distorted bcc Eu (space group Cmme, antiferromagnetic in the lowest state that our search found in HSE06+D3), bcc W (space group Im-3m) and O₂ molecules."]}}, {"method": "HSEsol", "program": "dft", "values": {"formation energy": -2.705}, "magnetic_order": "ferromagnetic, undecided", "vCPU_hours": 28, "longest_run": "HSEsol relaxation (24 atoms, 32 k-points, spin-polarised, 5 steps): 33 min on 16 vCPUs (AMD EPYC)", "notes_on_the_results": {"notes": ["Its formation energy is from distorted bcc Eu (space group Cmme, antiferromagnetic in the lowest state that our search found in HSEsol), bcc W (space group Im-3m) and O₂ molecules."]}}, {"method": "PBE0", "program": "dft", "values": {"formation energy": -2.668}, "magnetic_order": "ferromagnetic, undecided", "vCPU_hours": 5.8, "longest_run": "PBE0 single point (24 atoms, 32 k-points, spin-polarised): 7.8 min on 16 vCPUs (AMD EPYC)", "notes_on_the_results": {"notes": ["Its formation energy is from distorted bcc Eu (space group Cmme, antiferromagnetic in the lowest state that our search found in PBE0), bcc W (space group Im-3m) and O₂ molecules."]}}, {"method": "r²SCAN0", "program": "dft", "values": {"formation energy": -2.804}, "magnetic_order": "ferromagnetic, undecided", "vCPU_hours": 17, "longest_run": "r²SCAN0 relaxation (24 atoms, 32 k-points, spin-polarised, 6 steps): 29 min on 16 vCPUs (AMD EPYC)", "notes_on_the_results": {"notes": ["Its formation energy is from distorted bcc Eu (space group Cmme, antiferromagnetic in the lowest state that our search found in r²SCAN0), bcc W (space group Im-3m) and O₂ molecules."]}}, {"method": "r²SCANh", "program": "dft", "values": {"formation energy": -2.837}, "magnetic_order": "ferromagnetic", "vCPU_hours": 14, "longest_run": "r²SCANh relaxation (24 atoms, 32 k-points, spin-polarised, 5 steps): 19 min on 16 vCPUs (AMD EPYC)", "notes_on_the_results": {"notes": ["Its formation energy is from distorted bcc Eu (space group Cmme, antiferromagnetic in the lowest state that our search found in r²SCANh), bcc W (space group Im-3m) and O₂ molecules."]}}, {"method": "HSE06, corrected for spin–orbit coupling", "program": "dft", "structure_from": "HSE06", "spin_orbit_shift_from": {"formation energy": "r²SCAN+SOC"}, "values": {"formation energy": -2.646}, "vCPU_hours": 0.51, "longest_run": "r²SCAN+SOC single point with band energies (12 atoms, 75 k-points, with a search for the band edges over many further k-points): 83 s on 16 vCPUs (AMD EPYC)", "notes_on_the_results": {"notes": ["Its formation energy is from distorted bcc Eu (space group Cmme, antiferromagnetic in the lowest state that our search found in HSE06), bcc W (space group Im-3m) and O₂ molecules."]}}]}, "notes_on_the_results": {"notes_on_several_methods": [{"methods": ["PBE+D3", "revPBE+D3", "r²SCAN+D3", "HSE06+D3"], "note": "D3's coefficients change steeply with this crystal's size, which may have given it a false cell, energy, modulus or magnetic order."}]}}